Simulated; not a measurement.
{"subject": "Diffusion of Ta along the Σ17 (530)[001] symmetric tilt boundary of Mo (bcc)", "series": ["Solutes and the host's own atoms diffusing along the Σ17 (530)[001] symmetric tilt boundary of Mo (bcc), in which the moving element changes", "Diffusion of Ta along grain boundaries of Mo (bcc), in which the boundary changes", "Diffusion of Ta along the Σ17 (530)[001] symmetric tilt boundary of metals, in which the host changes"], "method": "Plane-wave PAW r²SCAN, at a cutoff of 450 eV, with no spin–orbit coupling, zero-point energy, tunnelling or entropy. The periodic cell has 144 sites and one defect, 9.5 Å from its images. Its size is fixed, as are the atoms at its second boundary, 13.2 Å away. The perfect crystal's cell has 128 sites, and meshes that are about as dense. A learned potential proposed the defect's forms and the hops between them, some of several atoms at once, within about 4.5 Å of the boundary. An optimiser of ours then relaxed on r²SCAN's forces the forms that might be lowest, and the forms and saddles of the lowest routes, aiming at 0.03 eV/Å, on 4 k-points and with a Gaussian smearing of 0.25 eV. Those runs had no spin. It passed by those of the host's hops that the potential, corrected by the case's DFT results, put about 0.3 eV or more under their route's top. For some lesser hop it found only a path that stays under the route's top, and no saddle. Hops in which atoms pass from site to site in a ring round the cell were left out. Each relaxed hop was traced from end to end, in steps that move no atom by more than about 1 Å, so a short one may have no points but its ends and its top. No frequencies were calculated. Each energy is a single point on 25 k-points, with a search for lower electronic states, extrapolated from a smearing of 0.15 eV. There the program solves a few k-points and interpolates to the rest, and the search's trials take a coarser mesh. The other methods are such single points on r²SCAN's deciding structures, on 25 k-points, scaled to their own volume of Mo: PBEsol (300 eV, lengths × 0.9932) and RPBE (300 eV, lengths × 1.008). Lengths, charges and moments are r²SCAN's. A route is a chain of hops that carries Ta on without end, at least partly along the named direction, and its migration barrier is its highest point over that defect's lowest form. A guest and its vacancy or extra atom travel together, within about half the cell's width, so routes on which they part are left out. Each activation energy counts from the lowest state in its own cell, so where the boundary binds the mover it can have a higher one than the crystal and still carry more. An activation energy adds the cost of forming that defect from the lowest state of Ta in the same cell, with the host's atoms taken from or given to the perfect crystal.", "known_errors": "In random cases without a gap, a second search, twice as hard and on another potential, changed the easiest direction's value by 0.03 eV on average (2% of the mean value), and by over 0.1 eV in 4 of 32, and the other direction's by 0.02 eV on average (1% of the mean value), and by over 0.1 eV in 3 of 32. In tests, mostly of metals' grain boundaries, a new search in a cell of about twice the area changed the easiest direction's value by 0.15 eV on average (8% of the mean value), and by over 0.1 eV in 7 of 12, and the other direction's by 0.13 eV on average (6% of the mean value), and by over 0.1 eV in 3 of 11. One ordered boundary or interface at 0 K isn't a real one, which is more disordered and has many routes.", "lab_check": "This sort missed its lab check, of activation energies in metals. Differences between guests in one metal were off by 0.41 eV, or 148% of their measured size. Differences between metals' self-diffusion were off by 0.50 eV, or 54% of their measured size. Most guests' measurements are of the triple product, which includes segregation, and were compared with the route's top over the guest in the perfect crystal. The median of three of our higher-energy boundaries stood for a polycrystal. Each was taken in its easiest direction, though a real polycrystal needs the harder ones too.", "clean_boundary": {"method": "r²SCAN", "crystal": "bcc", "sigma": 17, "disorientation_deg": 28.07, "energy_J_m2": 2.053, "excess_volume_A": 0.22, "work_of_separation_J_m2": 4.55, "roomiest_hole_radius_A": 2.0, "roomiest_hole_radius_in_the_bulk_A": 1.76, "repeat_in_coincidence_cells": 1, "found_by": "A search of 2,924 trials on interatomic potentials, ranked by the learned PET-MAD, varied the grains' slide, the boundary's number of atoms and its repeat, at the crystal's composition. r²SCAN relaxed the lowest candidates, and this is the lowest of those that ended soundly, or the simplest that ties with it."}, "doubts": ["Some of these results are doubtful; see the notes after them."], "in_the_perfect_crystal": [{"defect": "Ta on a site", "searched": {"PET-MAD": {"starts": 5, "forms": 1}, "r²SCAN": {"forms": 1}}, "forms": [{"form": "A", "Ta": {"neighbours_A": {"Mo": [2.75, 2.75, 2.75, 2.75, 2.75, 2.75, 2.75, 2.75, 3.15, 3.15, 3.15, 3.15, 3.15, 3.16]}, "next_atom_beyond_those_A": 4.46, "Voronoi_volume_A3": 15.9, "from_the_nearest_Mo_site_A": 0.0, "Bader_charge_e": 0.61}, "over_the_lowest_form_eV": {"r²SCAN": 0.0}}], "lowest_form_over_the_lowest_state_of_Ta_here_eV": {"r²SCAN": 0.0, "PBEsol": 0.0, "RPBE": 0.0}}, {"defect": "Ta in place of Mo, with one Mo vacancy", "searched": {"PET-MAD": {"starts": 25, "forms": 6, "paths": 16}, "r²SCAN": {"forms": 5, "paths": 3, "further_tops_looked_at": 1}}, "forms": [{"form": "A", "Ta": {"neighbours_A": {"Mo": [2.75, 2.75, 2.75, 2.75, 2.75, 2.75, 2.76, 2.77, 3.15, 3.15, 3.15, 3.15, 3.16, 3.16]}, "next_atom_beyond_those_A": 4.46, "Voronoi_volume_A3": 16.0, "from_the_nearest_Mo_site_A": 0.0, "Bader_charge_e": 0.61}, "emptiest_Mo_site_before_it_was_emptied": {"neighbours_A": {"Mo": [2.73, 2.73, 2.73, 2.73, 2.73, 2.73, 2.73, 2.73, 3.15, 3.15, 3.15, 3.15, 3.15, 3.15]}, "next_atom_beyond_those_A": 4.46, "Voronoi_volume_A3": 15.6}, "nearest_atom_to_that_site_now_A": 2.7, "Ta_to_that_A": 5.22, "over_the_lowest_form_eV": {"r²SCAN": 0.0}}, {"form": "B", "Ta": {"neighbours_A": {"Mo": [2.75, 2.75, 2.75, 2.75, 2.75, 2.75, 2.76, 2.76, 3.15, 3.15, 3.15, 3.15, 3.16, 3.16]}, "next_atom_beyond_those_A": 4.45, "Voronoi_volume_A3": 15.9, "from_the_nearest_Mo_site_A": 0.01, "Bader_charge_e": 0.62}, "emptiest_Mo_site_before_it_was_emptied": {"neighbours_A": {"Mo": [2.73, 2.73, 2.73, 2.73, 2.73, 2.73, 2.73, 2.73, 3.15, 3.15, 3.15, 3.15, 3.15, 3.15]}, "next_atom_beyond_those_A": 4.46, "Voronoi_volume_A3": 15.6}, "nearest_atom_to_that_site_now_A": 2.7, "Ta_to_that_A": 4.44, "over_the_lowest_form_eV": {"r²SCAN": 0.01}}, {"form": "C", "Ta": {"neighbours_A": {"Mo": [2.75, 2.75, 2.75, 2.75, 2.75, 2.75, 2.76, 2.76, 3.15, 3.15, 3.15, 3.16, 3.16, 3.16]}, "next_atom_beyond_those_A": 4.45, "Voronoi_volume_A3": 16.0, "from_the_nearest_Mo_site_A": 0.01, "Bader_charge_e": 0.61}, "emptiest_Mo_site_before_it_was_emptied": {"neighbours_A": {"Mo": [2.73, 2.73, 2.73, 2.73, 2.73, 2.73, 2.73, 2.73, 3.15, 3.15, 3.15, 3.15, 3.15, 3.15]}, "next_atom_beyond_those_A": 4.46, "Voronoi_volume_A3": 15.6}, "nearest_atom_to_that_site_now_A": 2.68, "Ta_to_that_A": 5.45, "over_the_lowest_form_eV": {"r²SCAN": 0.05}}, {"form": "D", "Ta": {"neighbours_A": {"Mo": [2.73, 2.73, 2.73, 2.76, 2.77, 2.77, 2.82, 3.1, 3.1, 3.1, 3.19, 3.19, 3.19]}, "next_atom_beyond_those_A": 4.37, "Voronoi_volume_A3": 17.7, "from_the_nearest_Mo_site_A": 0.08, "Bader_charge_e": 0.65}, "emptiest_Mo_site_before_it_was_emptied": {"neighbours_A": {"Mo": [2.73, 2.73, 2.73, 2.73, 2.73, 2.73, 2.73, 2.73, 3.15, 3.15, 3.15, 3.15, 3.15, 3.15]}, "next_atom_beyond_those_A": 4.46, "Voronoi_volume_A3": 15.6}, "nearest_atom_to_that_site_now_A": 2.65, "Ta_to_that_A": 2.65, "over_the_lowest_form_eV": {"r²SCAN": 0.06}}], "lowest_form_over_the_lowest_state_of_Ta_here_eV": {"r²SCAN": 3.06, "PBEsol": 2.98, "RPBE": 2.76}, "main_hops": [{"hop": 1, "between_forms": ["D", "D"], "atoms_that_move_A": [["Ta", 2.56]], "Ta_at_the_top": {"neighbours_A": {"Mo": [2.7, 2.7, 2.7, 2.7, 2.7, 2.7]}, "next_atom_beyond_those_A": 3.39, "Voronoi_volume_A3": 19.8, "Bader_charge_e": 0.66}, "top_over_its_two_ends_eV": {"r²SCAN": [1.34, 1.34]}, "top_over_the_lowest_form_eV": {"r²SCAN": 1.4}}, {"hop": 2, "between_forms": ["B", "D"], "atoms_that_move_A": [["Mo", 2.68]], "Mo_at_the_top": {"neighbours_A": {"Mo": [2.65, 2.66, 2.66, 2.7, 2.71, 2.71]}, "next_atom_beyond_those_A": 3.19, "Voronoi_volume_A3": 19.3, "Bader_charge_e": 0.11}, "top_over_its_two_ends_eV": {"r²SCAN": [1.41, 1.37]}, "top_over_the_lowest_form_eV": {"r²SCAN": 1.42}}], "lowest_route_in_any_direction": {"hops_in_a_repeat": 7, "repeat_A": 2.74, "highest_hop": 2, "migration_barrier_eV": {"r²SCAN": 1.42, "PBEsol": 1.32, "RPBE": 1.26}}}, {"defect": "Ta as an interstitial, or on a site beside an interstitial Mo atom", "not_calculated": "The learned potential put this defect's forms, and any routes that it found, over 1 eV above another's."}], "at_the_boundary": [{"defect": "Ta on a site", "searched": {"PET-MAD": {"starts": 24, "forms": 8}, "r²SCAN": {"forms": 2}}, "forms": [{"form": "A", "Ta": {"height_A": 0.58, "neighbours_A": {"Mo": [2.71, 2.75, 2.79, 2.82, 2.85, 2.86, 3.13, 3.14, 3.17, 3.18, 3.2, 3.27, 3.36]}, "next_atom_beyond_those_A": 3.42, "Voronoi_volume_A3": 18.1, "from_the_nearest_Mo_site_A": 0.09, "Bader_charge_e": 0.68}, "over_the_lowest_form_eV": {"r²SCAN": 0.0}}], "lowest_form_over_the_lowest_state_of_Ta_here_eV": {"r²SCAN": 0.0, "PBEsol": 0.0, "RPBE": 0.0}}, {"defect": "Ta in place of Mo, with one Mo vacancy", "searched": {"PET-MAD": {"starts": 284, "forms": 271, "paths": 805}, "r²SCAN": {"forms": 70, "paths": 25, "further_tops_looked_at": 24}}, "forms": [{"form": "A", "Ta": {"height_A": 1.11, "neighbours_A": {"Mo": [2.7, 2.73, 2.81, 2.87, 2.88, 2.94, 2.96, 3.04, 3.09, 3.26, 3.36, 3.36]}, "next_atom_beyond_those_A": 3.7, "Voronoi_volume_A3": 19.4, "from_the_nearest_Mo_site_A": 0.55, "Bader_charge_e": 0.66}, "emptiest_Mo_site_before_it_was_emptied": {"height_A": 0.52, "neighbours_A": {"Mo": [2.45, 2.52, 2.68, 2.74, 2.75, 2.79, 2.9, 2.99, 3.07, 3.15, 3.15, 3.2]}, "next_atom_beyond_those_A": 3.53, "Voronoi_volume_A3": 15.9}, "nearest_atom_to_that_site_now_A": 1.9, "Ta_to_that_A": 1.9, "over_the_lowest_form_eV": {"r²SCAN": 0.0}}, {"form": "B", "Ta": {"height_A": 0.48, "neighbours_A": {"Mo": [2.73, 2.75, 2.75, 2.79, 2.88, 3.13, 3.14, 3.17, 3.18, 3.19, 3.22, 3.26]}, "next_atom_beyond_those_A": 3.44, "Voronoi_volume_A3": 19.3, "from_the_nearest_Mo_site_A": 0.16, "Bader_charge_e": 0.7}, "emptiest_Mo_site_before_it_was_emptied": {"height_A": 0.52, "neighbours_A": {"Mo": [2.45, 2.52, 2.68, 2.74, 2.75, 2.79, 2.9, 2.99, 3.07, 3.15, 3.15, 3.2]}, "next_atom_beyond_those_A": 3.53, "Voronoi_volume_A3": 15.9}, "nearest_atom_to_that_site_now_A": 2.07, "Ta_to_that_A": 2.73, "over_the_lowest_form_eV": {"r²SCAN": 0.04}}, {"form": "C", "Ta": {"height_A": 0.65, "neighbours_A": {"Mo": [2.69, 2.73, 2.81, 2.83, 2.85, 3.09, 3.12, 3.15, 3.2, 3.22, 3.23, 3.24]}, "next_atom_beyond_those_A": 3.43, "Voronoi_volume_A3": 19.1, "from_the_nearest_Mo_site_A": 0.07, "Bader_charge_e": 0.66}, "emptiest_Mo_site_before_it_was_emptied": {"height_A": 0.52, "neighbours_A": {"Mo": [2.45, 2.52, 2.68, 2.74, 2.75, 2.79, 2.9, 2.99, 3.07, 3.15, 3.15, 3.2]}, "next_atom_beyond_those_A": 3.53, "Voronoi_volume_A3": 15.9}, "nearest_atom_to_that_site_now_A": 2.12, "Ta_to_that_A": 2.67, "over_the_lowest_form_eV": {"r²SCAN": 0.05}}, {"form": "D", "Ta": {"height_A": 0.62, "neighbours_A": {"Mo": [2.7, 2.8, 2.81, 2.83, 2.84, 2.91, 3.03, 3.15, 3.16, 3.18, 3.31, 3.36, 3.37]}, "next_atom_beyond_those_A": 3.49, "Voronoi_volume_A3": 18.7, "from_the_nearest_Mo_site_A": 0.09, "Bader_charge_e": 0.62}, "emptiest_Mo_site_before_it_was_emptied": {"height_A": 0.52, "neighbours_A": {"Mo": [2.45, 2.52, 2.68, 2.74, 2.75, 2.79, 2.9, 2.99, 3.07, 3.15, 3.15, 3.2]}, "next_atom_beyond_those_A": 3.53, "Voronoi_volume_A3": 15.9}, "nearest_atom_to_that_site_now_A": 2.07, "Ta_to_that_A": 2.7, "over_the_lowest_form_eV": {"r²SCAN": 0.09}}, {"form": "E", "Ta": {"height_A": 0.51, "neighbours_A": {"Mo": [2.48, 2.52, 2.72, 2.75, 2.78, 2.84, 2.88, 2.96, 3.06, 3.06, 3.16]}, "next_atom_beyond_those_A": 3.65, "Voronoi_volume_A3": 16.3, "from_the_nearest_Mo_site_A": 0.11, "Bader_charge_e": 0.39}, "emptiest_Mo_site_before_it_was_emptied": {"height_A": 0.52, "neighbours_A": {"Mo": [2.45, 2.52, 2.68, 2.74, 2.75, 2.79, 2.9, 2.99, 3.07, 3.15, 3.15, 3.2]}, "next_atom_beyond_those_A": 3.53, "Voronoi_volume_A3": 15.9}, "nearest_atom_to_that_site_now_A": 2.09, "Ta_to_that_A": 3.25, "over_the_lowest_form_eV": {"r²SCAN": 0.73}}], "lowest_form_over_the_lowest_state_of_Ta_here_eV": {"r²SCAN": 1.31, "PBEsol": 1.31, "RPBE": 1.18}, "main_hops": [{"hop": 1, "between_forms": ["one that isn't listed", "one that isn't listed"], "atoms_that_move_A": [["Mo", 2.86]], "Mo_at_the_top": {"height_A": 1.02, "neighbours_A": {"Mo": [2.52, 2.55, 2.56, 2.62, 2.64, 2.78]}, "next_atom_beyond_those_A": 3.14, "Voronoi_volume_A3": 18.0, "Bader_charge_e": -0.05}, "top_over_the_lowest_form_eV": {"r²SCAN": 1.96}}, {"hop": 2, "between_forms": ["one that isn't listed", "one that isn't listed"], "atoms_that_move_A": [["Mo", 2.96]], "Mo_at_the_top": {"height_A": 1.03, "neighbours_A": {"Mo": [2.53, 2.55, 2.57, 2.61, 2.63, 2.79]}, "next_atom_beyond_those_A": 3.14, "Voronoi_volume_A3": 17.9, "Bader_charge_e": -0.05}, "top_over_the_lowest_form_eV": {"r²SCAN": 1.99}}, {"hop": 3, "between_forms": ["C", "E"], "atoms_that_move_A": [["Mo", 2.76], ["Ta", 2.7]], "Ta_at_the_top": {"height_A": 0.5, "neighbours_A": {"Mo": [2.49, 2.56, 2.69, 2.85, 2.87, 2.89, 2.91, 3.02, 3.03, 3.14, 3.15]}, "next_atom_beyond_those_A": 3.64, "Voronoi_volume_A3": 17.6, "Bader_charge_e": 0.51}, "top_over_its_two_ends_eV": {"r²SCAN": [2.0, 1.33]}, "top_over_the_lowest_form_eV": {"r²SCAN": 2.06}}], "lowest_route_along_[001]": {"hops_in_a_repeat": 34, "repeat_A": {"[001]": 1.58, "[3-50]": 9.19}, "highest_hop": 3, "migration_barrier_eV": {"r²SCAN": 2.06, "PBEsol": 2.09, "RPBE": 1.93}}, "lowest_route_along_[3-50]": {"hops_in_a_repeat": 34, "repeat_A": {"[001]": 1.58, "[3-50]": 9.19}, "highest_hop": 3, "migration_barrier_eV": {"r²SCAN": 2.06, "PBEsol": 2.09, "RPBE": 1.93}}}, {"defect": "Ta as an interstitial, or on a site beside an interstitial Mo atom", "searched": {"PET-MAD": {"starts": 202, "forms": 49, "paths": 711}, "r²SCAN": {"forms": 17, "paths": 9, "further_tops_looked_at": 8}}, "forms": [{"form": "A", "Ta": {"height_A": 0.64, "neighbours_A": {"Mo": [2.71, 2.74, 2.75, 2.75, 2.87, 2.96, 3.07, 3.09, 3.14, 3.17, 3.25, 3.26, 3.32, 3.39, 3.45]}, "next_atom_beyond_those_A": 3.82, "Voronoi_volume_A3": 17.9, "from_the_nearest_Mo_site_A": 0.03, "Bader_charge_e": 0.7}, "Mo_atom_farthest_off_a_site": {"height_A": 0.27, "neighbours_A": {"Mo": [2.33, 2.4, 2.62, 2.66, 2.68, 2.74, 2.81, 2.82, 2.98, 3.0]}, "next_atom_beyond_those_A": 3.4, "Voronoi_volume_A3": 14.5, "from_the_nearest_Mo_site_A": 1.36}, "Ta_to_that_A": 4.44, "host_atoms_well_off_their_sites": 2, "over_the_lowest_form_eV": {"r²SCAN": 0.0}}, {"form": "B", "Ta": {"height_A": 0.67, "neighbours_A": {"Mo": [2.7, 2.72, 2.76, 2.77, 2.84, 2.99, 3.06, 3.11, 3.14, 3.17, 3.24, 3.28, 3.3, 3.39, 3.42]}, "next_atom_beyond_those_A": 3.86, "Voronoi_volume_A3": 17.9, "from_the_nearest_Mo_site_A": 0.05, "Bader_charge_e": 0.7}, "Mo_atom_farthest_off_a_site": {"height_A": 0.26, "neighbours_A": {"Mo": [2.33, 2.4, 2.61, 2.65, 2.67, 2.75, 2.82, 2.83, 2.96, 3.0]}, "next_atom_beyond_those_A": 3.4, "Voronoi_volume_A3": 14.5, "from_the_nearest_Mo_site_A": 1.36}, "Ta_to_that_A": 5.09, "host_atoms_well_off_their_sites": 2, "over_the_lowest_form_eV": {"r²SCAN": 0.06}}, {"form": "C", "Ta": {"height_A": 0.46, "neighbours_A": {"Mo": [2.66, 2.68, 2.69, 2.71, 2.85, 2.85, 3.02, 3.05, 3.06, 3.23, 3.25]}, "next_atom_beyond_those_A": 3.44, "Voronoi_volume_A3": 17.7, "from_the_nearest_Mo_site_A": 0.35, "Bader_charge_e": 0.7}, "Mo_atom_farthest_off_a_site": {"height_A": 0.3, "neighbours_A": {"Mo": [2.32, 2.39, 2.66, 2.69, 2.74, 2.79, 2.83, 2.97, 2.97], "Ta": [2.66]}, "next_atom_beyond_those_A": 3.44, "Voronoi_volume_A3": 14.5, "from_the_nearest_Mo_site_A": 1.33}, "Ta_to_that_A": 2.66, "host_atoms_well_off_their_sites": 2, "over_the_lowest_form_eV": {"r²SCAN": 0.17}}, {"form": "D", "Ta": {"height_A": 1.59, "neighbours_A": {"Mo": [2.5, 2.65, 2.69, 2.7, 2.75, 2.78, 3.01, 3.02, 3.08, 3.14, 3.15, 3.15, 3.19]}, "next_atom_beyond_those_A": 3.9, "Voronoi_volume_A3": 16.1, "from_the_nearest_Mo_site_A": 0.13, "Bader_charge_e": 0.54}, "Mo_atom_farthest_off_a_site": {"height_A": 0.24, "neighbours_A": {"Mo": [2.34, 2.4, 2.61, 2.64, 2.69, 2.75, 2.83, 2.86, 3.0, 3.02]}, "next_atom_beyond_those_A": 3.36, "Voronoi_volume_A3": 14.6, "from_the_nearest_Mo_site_A": 1.35}, "Ta_to_that_A": 3.9, "host_atoms_well_off_their_sites": 2, "over_the_lowest_form_eV": {"r²SCAN": 0.43}}, {"form": "E", "Ta": {"height_A": 1.22, "neighbours_A": {"Mo": [2.37, 2.47, 2.68, 2.68, 2.77, 2.77, 2.93, 3.01]}, "next_atom_beyond_those_A": 3.04, "Voronoi_volume_A3": 15.6, "from_the_nearest_Mo_site_A": 0.96, "Bader_charge_e": 0.43}, "Mo_atom_farthest_off_a_site": {"height_A": 0.29, "neighbours_A": {"Mo": [2.37, 2.57, 2.67, 2.67, 2.77, 2.82, 2.87, 2.97, 2.99], "Ta": [2.37]}, "next_atom_beyond_those_A": 3.45, "Voronoi_volume_A3": 14.6, "from_the_nearest_Mo_site_A": 1.42}, "Ta_to_that_A": 2.37, "host_atoms_well_off_their_sites": 1, "over_the_lowest_form_eV": {"r²SCAN": 0.84}}, {"form": "F", "Ta": {"height_A": 1.25, "neighbours_A": {"Mo": [2.38, 2.52, 2.68, 2.7, 2.76, 2.8, 2.93, 3.01, 3.01, 3.06]}, "next_atom_beyond_those_A": 3.1, "Voronoi_volume_A3": 15.8, "from_the_nearest_Mo_site_A": 0.82, "Bader_charge_e": 0.5}, "Mo_atom_farthest_off_a_site": {"height_A": 0.59, "neighbours_A": {"Mo": [2.32, 2.61, 2.63, 2.66, 2.71, 2.78, 2.89, 2.9, 2.9], "Ta": [2.38]}, "next_atom_beyond_those_A": 3.8, "Voronoi_volume_A3": 14.1, "from_the_nearest_Mo_site_A": 1.57}, "Ta_to_that_A": 2.38, "host_atoms_well_off_their_sites": 1, "over_the_lowest_form_eV": {"r²SCAN": 1.0}}], "lowest_form_over_the_lowest_state_of_Ta_here_eV": {"r²SCAN": 1.49, "PBEsol": 1.52, "RPBE": 1.38}, "main_hops": [{"hop": 1, "between_forms": ["F", "C"], "atoms_that_move_A": [["Mo", 2.57], ["Mo", 2.08], ["Ta", 1.17]], "Ta_at_the_top": {"height_A": 1.18, "neighbours_A": {"Mo": [2.59, 2.63, 2.65, 2.68, 2.72, 2.79, 2.82, 2.82, 3.06, 3.07, 3.16, 3.18, 3.21]}, "next_atom_beyond_those_A": 3.75, "Voronoi_volume_A3": 15.6, "Bader_charge_e": 0.52}, "top_over_its_two_ends_eV": {"r²SCAN": [0.62, 1.44]}, "top_over_the_lowest_form_eV": {"r²SCAN": 1.61}}, {"hop": 2, "between_forms": ["E", "D"], "atoms_that_move_A": [["Ta", 2.51], ["Mo", 2.45], ["Mo", 1.93], ["Mo", 1.58], ["Mo", 0.88]], "Ta_at_the_top": {"height_A": 1.5, "neighbours_A": {"Mo": [2.49, 2.58, 2.62, 2.72, 2.73, 2.76, 2.87, 2.91]}, "next_atom_beyond_those_A": 3.29, "Voronoi_volume_A3": 16.6, "Bader_charge_e": 0.43}, "top_over_its_two_ends_eV": {"r²SCAN": [1.54, 1.95]}, "top_over_the_lowest_form_eV": {"r²SCAN": 2.38}}], "lowest_route_along_[001]": {"hops_in_a_repeat": 4, "repeat_A": {"[001]": 3.15, "[3-50]": 0.0}, "highest_hop": 1, "migration_barrier_eV": {"r²SCAN": 1.61, "PBEsol": 1.55, "RPBE": 1.51}}, "lowest_route_along_[3-50]": {"hops_in_a_repeat": 22, "repeat_A": {"[001]": 1.58, "[3-50]": 9.19}, "highest_hop": 2, "migration_barrier_eV": {"r²SCAN": 2.38, "PBEsol": 2.25, "RPBE": 2.15}}}], "result": {"in the perfect crystal": {"carried_in_r²SCAN_by": "Ta in place of Mo, with one Mo vacancy", "activation_energy_eV": {"r²SCAN": 4.49, "PBEsol": 4.29, "RPBE": 4.02}}, "along [001]": {"carried_in_r²SCAN_by": "Ta as an interstitial, or on a site beside an interstitial Mo atom", "activation_energy_eV": {"r²SCAN": 3.1, "PBEsol": 3.07, "RPBE": 2.9}}, "along [3-50]": {"carried_in_r²SCAN_by": "Ta in place of Mo, with one Mo vacancy", "activation_energy_eV": {"r²SCAN": 3.36, "PBEsol": 3.4, "RPBE": 3.11}}, "segregation_energy_eV_negative_if_bound": {"r²SCAN": -0.09, "PBEsol": -0.08, "RPBE": -0.08}, "easiest_top_over_the_lowest_state_in_the_perfect_crystal_eV": {"r²SCAN": 3.02, "PBEsol": 2.99, "RPBE": 2.81}, "easiest_direction_less_the_perfect_crystal_eV": {"r²SCAN": -1.38, "PBEsol": -1.23, "RPBE": -1.12}, "agreement": "The methods agree on the sign. In r²SCAN, PBEsol and RPBE the activation energy is lower along the boundary. They span 0.26 eV, or 19% of the largest.", "with_the_segregation_energy_counted": {"about": "That difference plus the segregation energy is the change in the activation energy of the flux of Ta, while it's dilute and in equilibrium with the perfect crystal. A strongly bound one soon fills its sites, and then gains less.", "easiest_direction_less_the_perfect_crystal_eV": {"r²SCAN": -1.47, "PBEsol": -1.31, "RPBE": -1.2}, "agreement": "The methods agree on the sign. In r²SCAN, PBEsol and RPBE that flux has a lower activation energy along the boundary. They span 0.27 eV, or 18% of the largest."}, "log10_rates": {"about": "The common logarithm of (kT/h) exp(−E/kT), per second, with that activation energy as E. The prefactor is assumed, and entropies and correlation are left out, so it may be off by a few powers of ten.", "at_100_C": {"easiest direction": {"r²SCAN": -29.0, "PBEsol": -28.6, "RPBE": -26.3, "spread": 2.7}, "perfect crystal": {"r²SCAN": -47.8, "PBEsol": -45.1, "RPBE": -41.4, "spread": 6.4}}, "at_400_C": {"easiest direction": {"r²SCAN": -10.1, "PBEsol": -9.8, "RPBE": -8.6, "spread": 1.5}, "perfect crystal": {"r²SCAN": -20.5, "PBEsol": -19.0, "RPBE": -17.0, "spread": 3.5}}}}, "structures": {"of": "Ta as an interstitial, or on a site beside an interstitial Mo atom, at the boundary, relaxed in r²SCAN", "cell_A": [[9.4523, 0.0, 0.0], [4.7262, 9.186, 0.0], [0.0, 0.0, 26.3686]], "boundary_at_z_A": 13.18, "symbols": "Mo Mo Mo Mo Mo Mo Mo Mo Mo Mo Mo Mo Mo Mo Mo Mo Mo Mo Mo Mo Mo Mo Mo Mo Mo Mo Mo Mo Mo Mo Mo Mo Mo Mo Mo Mo Mo Mo Mo Mo Mo Mo Mo Mo Mo Mo Mo Mo Mo Mo Mo Mo Mo Mo Mo Mo Mo Mo Mo Mo Mo Mo Mo Mo Mo Mo Mo Mo Mo Mo Mo Mo Mo Mo Mo Mo Mo Mo Mo Mo Mo Mo Mo Mo Mo Mo Mo Mo Mo Mo Mo Mo Mo Mo Mo Mo Mo Mo Mo Mo Mo Mo Mo Mo Mo Mo Mo Mo Mo Mo Mo Mo Mo Mo Mo Mo Mo Mo Mo Mo Mo Mo Mo Mo Mo Mo Mo Mo Mo Mo Mo Mo Mo Mo Mo Mo Mo Mo Mo Mo Mo Mo Mo Mo Ta", "lowest_form_A": [[0.13, 4.9, 0.52], [1.66, 7.1, 0.65], [2.12, 0.15, 1.61], [0.5, 2.29, 1.95], [-0.29, 6.89, 24.42], [1.33, 4.75, 24.76], [2.45, 2.51, 25.72], [0.92, 0.31, 25.84], [3.28, 4.9, 0.52], [4.81, 7.1, 0.65], [5.27, 0.15, 1.61], [3.65, 2.29, 1.95], [2.86, 6.89, 24.42], [4.48, 4.75, 24.76], [5.6, 2.51, 25.72], [4.07, 0.31, 25.84], [6.44, 4.9, 0.52], [7.96, 7.1, 0.65], [8.42, 0.15, 1.61], [6.8, 2.29, 1.95], [6.01, 6.89, 24.42], [7.63, 4.75, 24.76], [8.75, 2.51, 25.72], [7.22, 0.31, 25.84], [1.91, 4.44, 2.56], [0.35, 6.64, 3.02], [-1.13, 8.76, 3.62], [2.02, 1.78, 4.15], [0.42, 3.93, 4.67], [2.0, 6.09, 5.2], [0.44, 8.24, 5.75], [0.45, 1.22, 6.28], [2.02, 3.4, 6.81], [0.45, 5.56, 7.35], [-1.11, 7.7, 7.9], [2.05, 0.66, 8.39], [0.44, 2.84, 8.93], [2.02, 5.05, 9.48], [0.53, 7.17, 10.08], [0.55, 0.12, 10.53], [2.13, 2.31, 10.9], [0.34, 4.48, 11.53], [-0.87, 6.68, 12.38], [0.7, 8.89, 12.66], [1.38, 4.37, 13.76], [0.9, 1.9, 12.92], [-0.58, 8.96, 14.8], [1.0, 6.83, 15.15], [-0.41, 4.73, 15.9], [1.15, 2.54, 16.25], [2.65, 0.4, 16.85], [-0.49, 7.4, 17.4], [1.13, 5.25, 17.94], [-0.44, 3.09, 18.51], [1.12, 0.94, 19.0], [1.12, 7.96, 19.54], [-0.44, 5.81, 20.09], [1.15, 3.63, 20.62], [2.71, 1.48, 21.17], [-0.43, 8.51, 21.7], [1.18, 6.36, 22.22], [-0.38, 4.16, 22.74], [1.1, 2.04, 23.35], [1.1, 9.03, 23.81], [5.06, 4.44, 2.56], [3.5, 6.64, 3.02], [2.02, 8.76, 3.62], [5.18, 1.78, 4.15], [3.58, 3.93, 4.67], [5.15, 6.09, 5.2], [3.59, 8.25, 5.76], [3.6, 1.22, 6.27], [5.18, 3.39, 6.83], [3.61, 5.56, 7.35], [2.05, 7.72, 7.91], [5.21, 0.68, 8.44], [3.64, 2.85, 8.91], [5.18, 5.04, 9.51], [3.67, 7.17, 10.09], [3.71, 0.14, 10.55], [5.13, 2.3, 11.18], [3.49, 4.49, 11.54], [2.28, 6.7, 12.42], [3.9, 11.29, 14.47], [4.55, 4.35, 13.72], [3.4, 2.05, 13.66], [2.5, 8.95, 14.79], [4.15, 6.89, 15.19], [2.77, 4.7, 15.82], [4.31, 2.52, 16.27], [5.79, 0.38, 16.88], [2.67, 7.39, 17.4], [4.27, 5.26, 17.93], [2.7, 3.08, 18.46], [4.26, 0.93, 19.01], [4.27, 7.96, 19.55], [2.72, 5.8, 20.09], [4.29, 3.64, 20.61], [5.86, 1.48, 21.18], [2.72, 8.51, 21.7], [4.33, 6.36, 22.21], [2.76, 4.16, 22.74], [4.25, 2.04, 23.35], [4.25, 9.03, 23.8], [8.21, 4.44, 2.56], [6.65, 6.64, 3.02], [5.17, 8.76, 3.62], [8.33, 1.78, 4.15], [6.73, 3.93, 4.67], [8.3, 6.09, 5.2], [6.74, 8.24, 5.74], [6.75, 1.22, 6.28], [8.32, 3.39, 6.83], [6.75, 5.56, 7.35], [5.19, 7.7, 7.89], [8.35, 0.69, 8.44], [6.76, 2.83, 8.96], [8.32, 5.03, 9.49], [6.83, 7.15, 10.08], [6.85, 0.17, 10.58], [8.3, 2.32, 11.16], [6.65, 4.4, 11.56], [3.86, 8.9, 12.66], [7.06, 8.84, 12.66], [7.74, 4.48, 13.76], [6.04, 2.07, 13.88], [5.66, 9.0, 14.81], [7.31, 6.89, 15.19], [5.89, 4.76, 15.83], [7.35, 2.57, 16.46], [8.94, 0.39, 16.91], [5.81, 7.42, 17.41], [7.41, 5.28, 17.96], [5.83, 3.1, 18.51], [7.41, 0.92, 19.05], [7.42, 7.97, 19.54], [5.86, 5.81, 20.1], [7.44, 3.64, 20.63], [9.01, 1.48, 21.17], [5.87, 8.51, 21.7], [7.48, 6.37, 22.21], [5.92, 4.16, 22.74], [7.4, 2.04, 23.35], [7.4, 9.03, 23.8], [5.45, 6.66, 12.54]], "top_of_the_easiest_route_A": [[0.13, 4.9, 0.52], [1.66, 7.1, 0.65], [2.12, 0.15, 1.61], [0.5, 2.29, 1.95], [-0.29, 6.89, 24.42], [1.33, 4.75, 24.76], [2.45, 2.51, 25.72], [0.92, 0.31, 25.84], [3.28, 4.9, 0.52], [4.81, 7.1, 0.65], [5.27, 0.15, 1.61], [3.65, 2.29, 1.95], [2.86, 6.89, 24.42], [4.48, 4.75, 24.76], [5.6, 2.51, 25.72], [4.07, 0.31, 25.84], [6.44, 4.9, 0.52], [7.96, 7.1, 0.65], [8.42, 0.15, 1.61], [6.8, 2.29, 1.95], [6.01, 6.89, 24.42], [7.63, 4.75, 24.76], [8.75, 2.51, 25.72], [7.22, 0.31, 25.84], [1.87, 4.47, 2.56], [0.3, 6.68, 3.02], [-1.18, 8.81, 3.63], [1.96, 1.83, 4.15], [0.34, 3.98, 4.67], [1.9, 6.15, 5.19], [0.34, 8.32, 5.75], [0.33, 1.31, 6.28], [1.89, 3.47, 6.82], [0.31, 5.64, 7.34], [-1.27, 7.82, 7.9], [1.87, 0.81, 8.44], [0.28, 2.97, 8.99], [1.84, 5.12, 9.47], [0.28, 7.29, 10.02], [0.31, 0.33, 10.56], [1.78, 2.45, 11.18], [0.18, 4.64, 11.64], [-1.27, 6.79, 12.31], [0.42, 8.95, 12.62], [1.6, 4.23, 13.73], [0.01, 2.06, 13.51], [-0.54, 9.13, 14.84], [0.87, 6.73, 14.84], [-0.15, 4.45, 15.86], [1.36, 2.36, 16.26], [2.8, 0.3, 16.94], [-0.27, 7.3, 17.46], [1.32, 5.15, 17.91], [-0.28, 2.98, 18.49], [1.26, 0.84, 19.03], [1.27, 7.86, 19.54], [-0.31, 5.72, 20.1], [1.25, 3.57, 20.61], [2.81, 1.42, 21.17], [-0.34, 8.45, 21.7], [1.25, 6.31, 22.21], [-0.33, 4.12, 22.76], [1.16, 2.01, 23.35], [1.14, 9.0, 23.8], [5.02, 4.47, 2.56], [3.45, 6.68, 3.02], [1.97, 8.81, 3.63], [5.11, 1.83, 4.15], [3.49, 3.98, 4.67], [5.06, 6.15, 5.19], [3.49, 8.32, 5.75], [3.48, 1.31, 6.29], [5.04, 3.47, 6.82], [3.46, 5.63, 7.33], [1.88, 7.82, 7.88], [5.02, 0.81, 8.44], [3.43, 2.96, 8.98], [4.99, 5.11, 9.47], [3.42, 7.31, 9.96], [3.45, 0.31, 10.6], [4.93, 2.44, 11.17], [3.32, 4.61, 11.61], [1.82, 6.8, 12.07], [3.54, 9.04, 12.6], [4.71, 4.14, 13.72], [3.14, 2.03, 13.56], [2.6, 9.08, 14.86], [3.26, 6.59, 14.22], [2.98, 4.52, 15.86], [4.51, 2.41, 16.29], [5.93, 0.29, 16.92], [2.84, 7.25, 17.26], [4.47, 5.16, 17.9], [2.86, 2.99, 18.48], [4.42, 0.85, 19.03], [4.41, 7.86, 19.54], [2.84, 5.73, 20.06], [4.4, 3.57, 20.61], [5.96, 1.42, 21.18], [2.81, 8.45, 21.68], [4.4, 6.31, 22.21], [2.82, 4.12, 22.74], [4.31, 2.01, 23.35], [4.28, 9.0, 23.8], [8.17, 4.47, 2.56], [6.6, 6.68, 3.02], [5.12, 8.81, 3.64], [8.26, 1.83, 4.15], [6.64, 3.98, 4.67], [8.2, 6.15, 5.19], [6.64, 8.32, 5.75], [6.63, 1.31, 6.28], [8.19, 3.48, 6.83], [6.61, 5.64, 7.34], [5.04, 7.82, 7.88], [8.17, 0.82, 8.44], [6.58, 2.97, 8.98], [8.14, 5.13, 9.51], [6.62, 7.3, 9.98], [6.6, 0.33, 10.55], [8.08, 2.49, 11.2], [6.49, 4.62, 11.63], [5.66, 6.5, 14.48], [6.7, 8.94, 12.67], [7.89, 4.34, 13.74], [6.31, 2.03, 13.57], [5.69, 9.07, 14.91], [7.86, 6.8, 15.35], [6.21, 4.42, 15.89], [7.69, 2.37, 16.24], [9.08, 0.27, 16.97], [6.01, 7.29, 17.37], [7.63, 5.14, 17.96], [6.02, 2.98, 18.5], [7.56, 0.84, 19.02], [7.56, 7.87, 19.55], [5.98, 5.72, 20.08], [7.55, 3.56, 20.62], [9.11, 1.42, 21.17], [5.95, 8.44, 21.69], [7.55, 6.31, 22.21], [5.97, 4.12, 22.75], [7.46, 2.01, 23.36], [7.44, 9.0, 23.8], [0.26, -2.38, 12.0]]}, "notes_on_the_results": {"doubts": ["For Ta as an interstitial, or on a site beside an interstitial Mo atom, at the boundary: its highest hop along [3-50] moves 5 atoms at once, by 9.3 Å in all, in a cell only 9.5 Å wide, so its barrier may depend on that width."]}, "run_times": ["search for forms and paths on the learned potential PET-MAD, 30 runs (127 to 145 atoms): 2 to 3,267 s each on 8 vCPUs (AMD EPYC, AMD EPYC 9755, Intel Xeon).", "search for forms and paths on the learned potential PET-MAD, 3 runs (143 to 145 atoms): 38 to 5,446 s each on 16 vCPUs (AMD EPYC, AMD EPYC 9755, Intel Xeon).", "force constants on the learned potential PET-MAD, from which DFT's optimiser starts, 31 runs (143 to 145 atoms): 40 to 275 s each on 8 vCPUs (AMD EPYC, AMD EPYC 9755, Intel Xeon).", "r²SCAN relaxations of forms, paths and saddles in the DFT code, 37 runs (143 to 145 atoms): 11 to 228 s each on one H100.", "r²SCAN single point, with a search for lower electronic states, in the DFT code, 24 runs (127 to 145 atoms): 33 to 66 s each on one H100.", "PBEsol stresses of the perfect crystal, for its lattice, in the DFT code (1 atoms): 5 s on 16 vCPUs (AMD EPYC).", "PBEsol single point, with a search for lower electronic states, in the DFT code, 12 runs (127 to 145 atoms): 22 to 30 s each on one H100.", "RPBE stresses of the perfect crystal, for its lattice, in the DFT code (1 atoms): 4 s on 16 vCPUs (AMD EPYC).", "RPBE single point, with a search for lower electronic states, in the DFT code, 12 runs (127 to 145 atoms): 17 to 32 s each on one H100.", "r²SCAN single point, with a search for lower electronic states, in the DFT code (144 atoms): 51 s on one H200.", "PBEsol single point, with a search for lower electronic states, in the DFT code (144 atoms): 20 s on one H200.", "RPBE single point, with a search for lower electronic states, in the DFT code (144 atoms): 23 s on one H200.", "r²SCAN relaxations of forms, paths and saddles in the DFT code, 8 runs (127 to 128 atoms): 218 to 1,618 s each on 8 vCPUs (AMD EPYC, AMD EPYC 9755, Intel Xeon 6975P-C).", "r²SCAN single point, with a search for lower electronic states, in the DFT code (128 atoms): 265 s on 16 vCPUs (AMD EPYC).", "PBEsol single point, with a search for lower electronic states, in the DFT code (128 atoms): 143 s on 16 vCPUs (AMD EPYC).", "RPBE single point, with a search for lower electronic states, in the DFT code (128 atoms): 108 s on 16 vCPUs (AMD EPYC)."]}